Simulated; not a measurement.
{"formula": "Ba2Ag2Au15", "space_group": "R-3m", "property": "plasma frequency and Fermi velocity", "method": {"name": "r²SCAN", "program": "The DFT code and BoltzTraP2 26.3.1", "known_error": "In our tests on 28 metals, its plasma frequencies missed the measured ones by 13% in the median and were mostly too high, most of all in the magnets Fe and FeSn, at 1.7 and 2.6 times the measured."}, "notes": ["BoltzTraP2 interpolated the bands from 1248 irreducible k-points. The sums over the Fermi surface are at 300 K, without spin–orbit coupling. The plasma frequency is Drude's, unscreened. All electrons are taken to have one mean free path λ, which isn't calculated. Correlations that make electrons heavier are left out."], "structure": {"cell": {"a": 9.728, "c": 14.207}, "sites": [["Ba", "6c", 0, 0, 0.3413], ["Ag", "6c", 0, 0, 0.0966], ["Au", "9d", 0.5, 0, 0.5], ["Au", "18f", 0.2989, 0, 0], ["Au", "18h", 0.1662, 0.8338, 0.487]], "relaxed_in": "r²SCAN", "starting_structure": "a calculated one from the Alexandria database"}, "values": {"plasma_frequency_eV": 3.83, "rms_fermi_velocity_1e5_m_per_s": 7.01, "resistivity_times_mean_free_path_1e-16_ohm_m2": 25.2, "lowest_plasma_frequency_eV": 3.51, "highest_plasma_frequency_eV": 4.41, "resistivity_times_mean_free_path_along_best_axis_1e-16_ohm_m2": 20.9, "resistivity_times_mean_free_path_along_worst_axis_1e-16_ohm_m2": 28.1}, "ground_state": {"method": "r²SCAN", "program": "dft", "energy_above_hull_meV_per_atom": 6, "magnetic_order": "none"}, "notes_on_the_results": {"notes": ["The plasma frequency is 3.51 eV in the ab plane and 4.41 along c, with a root mean square of 3.83. On their own k-mesh, these sums have 0.23 states per eV and atom at the Fermi level.", "The resistivity times λ is 28.1 × 10⁻¹⁶ Ω m² in the ab plane and 20.9 along c, with a harmonic mean of 25.2."]}, "run_times": {"this_property": ["r²SCAN single point with band energies, 11 runs (19 atoms, 112 k-points): from 15 s (bands at 31 k-points) to 3.5 min (bands at 320 k-points) on 16 vCPUs (Intel Xeon), summing to 20 min.", "BoltzTraP2, band interpolation and Boltzmann transport, 5 runs (19 atoms): from 3 s (5 bands, 31 irreducible k-points) to 14 s (6 bands, 1,248 irreducible k-points) on 4 vCPUs (AMD EPYC), summing to 33 s.", "Together these used 5.4 vCPU-hours."]}}